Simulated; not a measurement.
{"material": "amorphous SiO₂/largely crystalline HfO₂ with an oxide layer of 50% Be and 50% C, at 3.6×10¹⁴ cations/cm²", "family": "thinner and thicker dipole layers between amorphous silica and largely crystalline hafnia", "design": {"dopant": "Be", "codopant": "C", "share": 50, "cations": 4}, "added_cations_1e14_per_cm2": {"Be": 1.81, "C": 1.81}, "method": "Learned potentials made this structure. NEP89 quenched the two films, and PET-MAD relaxed them, and then, with every mass set to 25 u, melted the middle of the stack at 5000 K, held it at 3200 K for 4.5 ps, cooled it to 1400 K in 9 ps and then to 100 K, and relaxed it. r²SCAN at 500 eV (PAW, Γ point, dipole correction) then relaxed it for up to 12 steps, towards 0.12 eV/Å. Atoms tagged 0 stayed where the potentials put them, and those tagged 2 moved as one body. The undoped stacks' and crystalline oxides' values were calculated beforehand in the DFT code, with the same PAW files. A threshold shift is the vacuum step of a blank, which is the same stack with a layer of HfO₂, less this stack's. In trials with C alone, at eight cations a cell, no chain of bonds joined the silica to the hafnia in 12 of 16 cells. The shift of such a cell is that of two separate faces with the oxide between them, and not of a bonded gate stack. About half of the carbon was free CO₂. The blank's layer has as many cations as this one. What HSE06 adds to the blank is taken from a blank with eight. No cell was tested for whether bonds still join the silica to the hafnia.", "check_against_measurements": "At this dose the method failed its check. With La, Al and Y, mean shifts from the blank were 0.165 V off, where predicting no shift gives 0.166, though the three came out in the measured order. From the stack with no layer, which wasn't the check's zero, they were 0.05 V off. The measured values were interpolated or scaled from other doses, and the other elements and quantities are unchecked at this one. No measured shift was compared for Be. No measured shift was compared for C.", "limits": "There is no silicon channel, gate metal or fixed charge, and the layer was put at the interface by hand. The potentials have no explicit long-range electrostatics. PET-MAD's energies favour large dipoles more than r²SCAN's do, so it probably exaggerates differences between layers. The slab's free faces can set its gap. The melt's height is fixed by an assumed volume for each oxide, which the added thickness mostly repeats.", "note": "This is one small glass. Its step scatters from glass to glass by 0.6 to 1.2 V, depending on the layer, so only the mean of many is a prediction. A state's shares are as the DFT code divides it among the atoms, and another division would give other shares.", "zero_of_the_shifts": "The blank only adds HfO₂ to HfO₂, which should shift nothing, yet its vacuum step lies 0.21 ± 0.05 V from that of the stack with no layer, for an unknown cause. So the zero of these shifts is unsure by about that much, and those from the blank were mostly more negative than the measured ones. This layer's mean shift is negative from the blank and positive from the stack with no layer, so the calculation doesn't show which way it moves a threshold.", "threshold_shift_of_all_cells_V": {"mean": -0.078, "standard_error": 0.097, "cells": 120, "mean_from_the_stack_with_no_layer": 0.145}, "r2SCAN": {"vacuum_step_hafnia_less_silica_eV": -2.635, "slab_gap_eV": 3.356, "highest_filled_state_shares": {"O": 0.93, "Si": 0.02, "Hf": 0.02, "Be": 0.02, "C": 0.0}, "lowest_empty_state_shares": {"O": 0.39, "Si": 0.0, "Hf": 0.61, "Be": 0.0, "C": 0.0}, "threshold_shift_V": 1.232, "largest_force_left_eV_per_angstrom": 0.098, "dopants": {"Be": {"effective_coordination_number": 2.86, "oxygen_bond_angstrom": 1.549, "share_of_its_oxygens_on_Si": 0.67, "share_of_its_oxygens_on_Hf": 0.67}, "C": {"effective_coordination_number": 1.98, "oxygen_bond_angstrom": 1.16, "share_of_its_oxygens_on_Si": 0.0, "share_of_its_oxygens_on_Hf": 0.5}}, "Si_O_Si_bridges": 44, "oxygens_on_one_Si": 8, "O_O_bonds": 0}, "structure_from_the_learned_potentials": {"cell_angstrom": [10.5, 10.5, 28.0], "elements": "O O O Si O Si Si Si Si O O O Si O O Si O O Si O Si O O Si O Si O Si O Si O O O O O Si O O Si O Si O O O O O O Si O O O O O O O Si O Si Si Si Si O Si O O O O O Si O O O O Hf O Hf Hf O O O O O O O O O Hf Hf O O O Hf O Hf O O O O Hf O Hf O O O Hf O Hf Hf O O O O Hf Hf Hf O Hf Hf O Hf O O O Hf Hf Hf O O O Hf O Hf O O O O O O O O Hf O O O Be O C O Be O O C O O", "tags": "1010011110010111110000110000100011111101010100100001000111101011010101002212212212222111212111222221221121112122122111121111221212211121211112221111111111", "positions_angstrom": [[2.939, 5.518, 10.324], [8.64, 5.703, 7.685], [1.863, 9.722, 9.291], [5.654, 4.928, 6.875], [6.681, 10.021, 8.984], [5.438, 0.496, 8.966], [0.269, 4.2, 12.058], [3.857, 6.673, 11.037], [1.691, 4.903, 9.438], [6.353, 4.644, 8.321], [8.553, 8.902, 7.566], [1.15, 2.87, 12.431], [1.719, 0.686, 8.666], [7.292, 0.452, 12.085], [5.406, 6.395, 10.686], [9.996, 9.583, 11.411], [4.296, 9.869, 8.63], [0.094, 0.542, 11.779], [2.967, 1.622, 6.096], [2.766, 3.223, 5.785], [8.082, 9.222, 9.064], [2.188, 3.916, 8.154], [7.642, 7.766, 9.838], [1.374, 1.494, 11.57], [8.873, 7.211, 5.537], [7.969, 4.474, 8.531], [9.904, 9.843, 5.525], [2.728, 4.519, 6.739], [9.214, 3.78, 12.349], [0.227, 0.651, 6.066], [0.451, 7.987, 6.907], [4.494, 1.259, 5.603], [6.737, 3.113, 11.808], [9.265, 9.82, 9.971], [8.354, 4.284, 10.028], [3.16, 8.799, 9.08], [1.583, 1.682, 9.955], [6.55, 8.298, 12.175], [8.563, 2.838, 6.143], [7.442, 4.588, 14.842], [8.208, 5.837, 6.114], [5.343, 1.276, 10.382], [2.876, 1.287, 7.691], [5.067, 1.456, 12.978], [8.455, 3.114, 7.757], [5.592, 3.574, 6.009], [0.452, 5.603, 12.847], [9.53, 8.482, 6.353], [0.432, 0.506, 7.682], [6.58, 5.996, 6.066], [1.726, 0.815, 5.404], [0.526, 8.35, 11.547], [4.114, 5.325, 7.0], [0.811, 6.047, 8.693], [7.326, 1.817, 5.728], [6.81, 7.136, 11.127], [4.038, 9.48, 13.481], [3.757, 0.604, 13.365], [3.317, 8.022, 13.745], [1.43, 6.865, 7.441], [6.176, 1.541, 11.784], [1.761, 5.754, 6.29], [7.881, 4.244, 11.558], [0.626, 4.298, 10.472], [8.563, 4.352, 5.458], [3.616, 6.86, 12.654], [5.712, 1.647, 7.842], [3.533, 8.147, 10.482], [5.797, 2.002, 6.271], [9.015, 9.088, 12.645], [2.737, 7.598, 8.071], [9.898, 2.016, 5.762], [8.244, 2.978, 20.782], [9.718, 9.978, 22.167], [4.024, 7.722, 15.228], [9.72, 2.978, 22.167], [1.881, 8.227, 21.064], [6.819, 8.217, 18.912], [0.514, 4.726, 22.535], [2.994, 6.477, 20.779], [9.352, 7.627, 14.983], [5.715, 6.479, 20.585], [8.573, 1.229, 22.595], [3.322, 4.728, 22.593], [8.242, 6.481, 20.783], [9.759, 1.03, 18.303], [5.408, 3.07, 18.536], [2.908, 8.204, 16.925], [0.513, 8.228, 22.538], [9.315, 3.265, 17.347], [5.714, 9.978, 20.586], [5.765, 9.871, 18.319], [4.476, 4.77, 18.284], [0.474, 6.583, 18.334], [0.467, 2.977, 20.579], [5.762, 1.227, 22.542], [2.996, 2.978, 20.779], [8.573, 8.23, 22.596], [4.468, 2.976, 22.169], [4.411, 1.421, 18.086], [7.131, 1.229, 21.071], [3.321, 1.228, 22.592], [1.744, 8.128, 14.105], [1.792, 9.919, 16.885], [7.133, 4.729, 21.069], [1.72, 6.682, 16.85], [5.561, 6.449, 18.517], [0.483, 9.925, 18.506], [0.465, 9.976, 20.58], [7.02, 4.701, 18.941], [0.465, 6.478, 20.58], [8.574, 4.73, 22.594], [8.13, 8.003, 16.446], [7.129, 8.229, 21.072], [1.883, 4.726, 21.064], [9.291, 6.062, 17.404], [0.6, 2.858, 18.343], [2.958, 1.082, 16.723], [6.687, 2.964, 16.944], [4.465, 9.977, 22.17], [6.847, 1.269, 18.968], [4.576, 9.803, 16.602], [9.752, 8.538, 17.848], [8.07, 1.461, 17.389], [1.882, 1.228, 21.063], [9.718, 6.478, 22.167], [7.436, 10.1, 17.141], [5.762, 4.727, 22.539], [1.735, 2.61, 16.779], [4.466, 6.476, 22.169], [5.717, 2.977, 20.585], [0.013, 7.5, 13.33], [1.676, 8.243, 18.949], [6.657, 8.55, 15.306], [3.32, 8.228, 22.591], [4.326, 7.995, 18.321], [0.513, 1.229, 22.535], [1.725, 1.186, 18.958], [0.394, 0.639, 14.504], [1.2, 4.724, 18.884], [7.912, 4.716, 17.136], [2.993, 9.978, 20.78], [8.242, 9.979, 20.783], [5.761, 8.228, 22.544], [7.477, 9.469, 12.449], [5.254, 4.665, 14.09], [9.848, 0.993, 14.786], [6.733, 6.383, 16.871], [5.215, 8.849, 15.435], [2.663, 0.774, 12.202], [7.55, 5.816, 11.88], [6.334, 4.634, 14.45], [3.302, 1.14, 14.817], [8.787, 1.34, 15.145]]}, "structure_after_r2SCAN": {"cell_angstrom": [10.5, 10.5, 28.0], "elements": "O O O Si O Si Si Si Si O O O Si O O Si O O Si O Si O O Si O Si O Si O Si O O O O O Si O O Si O Si O O O O O O Si O O O O O O O Si O Si Si Si Si O Si O O O O O Si O O O O Hf O Hf Hf O O O O O O O O O Hf Hf O O O Hf O Hf O O O O Hf O Hf O O O Hf O Hf Hf O O O O Hf Hf Hf O Hf Hf O Hf O O O Hf Hf Hf O O O Hf O Hf O O O O O O O O Hf O O O Be O C O Be O O C O O", "tags": "1010011110010111110000110000100011111101010100100001000111101011010101002212212212222111212111222221221121112122122111121111221212211121211112221111111111", "positions_angstrom": [[2.977, 5.482, 10.24], [8.64, 5.703, 7.685], [1.881, 9.727, 9.306], [5.654, 4.928, 6.875], [6.681, 10.021, 8.984], [5.441, 0.498, 8.955], [0.291, 4.138, 12.042], [3.896, 6.623, 10.933], [1.69, 4.889, 9.414], [6.353, 4.644, 8.321], [8.553, 8.902, 7.566], [1.173, 2.814, 12.428], [1.719, 0.686, 8.666], [7.327, 0.428, 12.032], [5.455, 6.362, 10.631], [10.023, 9.547, 11.38], [4.302, 9.874, 8.616], [0.136, 0.489, 11.775], [2.967, 1.622, 6.096], [2.766, 3.223, 5.785], [8.082, 9.222, 9.064], [2.188, 3.916, 8.154], [7.673, 7.758, 9.837], [1.408, 1.448, 11.559], [8.873, 7.211, 5.537], [7.969, 4.474, 8.531], [9.904, 9.843, 5.525], [2.728, 4.519, 6.739], [9.232, 3.738, 12.331], [0.227, 0.651, 6.066], [0.451, 7.987, 6.907], [4.494, 1.259, 5.603], [6.744, 3.088, 11.831], [9.271, 9.817, 9.965], [8.351, 4.272, 10.029], [3.171, 8.802, 9.062], [1.588, 1.677, 9.954], [6.564, 8.28, 12.149], [8.563, 2.838, 6.143], [7.326, 4.269, 14.633], [8.208, 5.837, 6.114], [5.348, 1.274, 10.377], [2.876, 1.287, 7.691], [5.11, 1.345, 12.977], [8.455, 3.114, 7.757], [5.592, 3.574, 6.009], [0.488, 5.534, 12.837], [9.53, 8.482, 6.353], [0.432, 0.506, 7.682], [6.58, 5.996, 6.066], [1.726, 0.815, 5.404], [0.54, 8.296, 11.499], [4.114, 5.325, 7.0], [0.811, 6.047, 8.693], [7.326, 1.817, 5.728], [6.838, 7.112, 11.111], [4.047, 9.338, 13.408], [3.796, 0.474, 13.31], [3.315, 7.882, 13.623], [1.43, 6.865, 7.441], [6.198, 1.508, 11.766], [1.761, 5.754, 6.29], [7.894, 4.218, 11.558], [0.647, 4.277, 10.466], [8.563, 4.352, 5.458], [3.592, 6.736, 12.537], [5.712, 1.647, 7.842], [3.58, 8.123, 10.444], [5.797, 2.002, 6.271], [9.04, 9.06, 12.618], [2.737, 7.598, 8.071], [9.898, 2.016, 5.762], [8.19, 2.567, 20.584], [9.664, 9.566, 21.968], [4.027, 7.448, 15.06], [9.665, 2.566, 21.968], [1.826, 7.816, 20.865], [6.772, 7.799, 18.722], [0.459, 4.314, 22.336], [2.939, 6.066, 20.58], [9.375, 7.5, 14.904], [5.66, 6.068, 20.387], [8.518, 0.818, 22.397], [3.267, 4.316, 22.395], [8.188, 6.07, 20.584], [9.722, 0.614, 18.073], [5.385, 2.685, 18.335], [2.826, 7.818, 16.699], [0.459, 7.817, 22.339], [9.238, 2.869, 17.196], [5.659, 9.567, 20.387], [5.739, 9.48, 18.132], [4.419, 4.366, 18.113], [0.419, 6.177, 18.122], [0.413, 2.566, 20.38], [5.707, 0.816, 22.344], [2.941, 2.567, 20.58], [8.519, 7.819, 22.397], [4.413, 2.565, 21.97], [4.346, 1.051, 18.003], [7.076, 0.818, 20.872], [3.266, 0.817, 22.394], [1.762, 8.013, 14.073], [1.734, 9.54, 16.708], [7.078, 4.317, 20.87], [1.649, 6.297, 16.631], [5.497, 6.039, 18.31], [0.432, 9.51, 18.313], [0.41, 9.565, 20.381], [6.983, 4.3, 18.738], [0.411, 6.067, 20.382], [8.52, 4.319, 22.396], [8.077, 7.637, 16.333], [7.074, 7.818, 20.874], [1.828, 4.315, 20.865], [9.245, 5.661, 17.156], [0.523, 2.461, 18.152], [2.896, 0.721, 16.642], [6.636, 2.567, 16.728], [4.41, 9.566, 21.971], [6.817, 0.882, 18.768], [4.539, 9.505, 16.467], [9.696, 8.091, 17.777], [8.031, 1.072, 17.173], [1.827, 0.817, 20.864], [9.664, 6.067, 21.968], [7.439, 9.687, 17.01], [5.708, 4.316, 22.341], [1.651, 2.237, 16.613], [4.411, 6.065, 21.971], [5.662, 2.566, 20.386], [0.028, 7.42, 13.254], [1.643, 7.833, 18.752], [6.607, 8.192, 15.211], [3.266, 7.816, 22.393], [4.279, 7.58, 18.072], [0.458, 0.817, 22.336], [1.678, 0.78, 18.767], [0.407, 0.233, 14.435], [1.144, 4.325, 18.698], [7.853, 4.322, 16.904], [2.938, 9.567, 20.581], [8.187, 9.568, 20.584], [5.706, 7.816, 22.346], [7.507, 9.445, 12.385], [5.103, 4.496, 13.984], [9.835, 0.56, 14.66], [6.67, 5.974, 16.681], [5.186, 8.56, 15.31], [2.704, 0.707, 12.16], [7.57, 5.795, 11.888], [6.198, 4.387, 14.293], [3.329, 0.943, 14.776], [8.748, 0.897, 14.968]]}, "run_times": ["melt and quench of 2 cells with the learned potential PET-MAD, 64 runs (154 atoms): 2,190 to 4,213 s each on 4 vCPUs (AMD EPYC, Intel Xeon).", "r²SCAN relaxation, 121 runs (154 atoms): 111 to 4,008 s each on 16 vCPUs (AMD EPYC, Intel Xeon).", "HSE06 single point, 4 runs (154 atoms): 328 to 388 s each on 16 vCPUs (AMD EPYC)."]}